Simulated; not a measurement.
{"formula": "YSc2As3", "space_group": "Immm", "property": "electric field gradients and quadrupole couplings", "method": {"name": "r²SCAN", "program": "dft", "known_error": "In our tests on 74 crystals, 83 quadrupole couplings of various elements lay typically 10% from the measured ones, and within 25% four times in five, though small ones can be far off."}, "notes": ["The gradients are for atoms at rest. Vzz is the tensor's principal value of largest size. A coupling is the size of eQVzz/h, for the isotope's tabulated quadrupole moment Q (Stone, IAEA, INDC(NDS)-0833, 2021). A site's number counts its element's sites in the structure's order."], "caution": "Some of these results are doubtful; see the notes after them.", "values": {"sites": {"Y": {"Vzz_1e21_V_per_m2": -1.97, "asymmetry": 0.08}, "Sc": {"Vzz_1e21_V_per_m2": 0.74, "asymmetry": 0.0, "isotope": "45Sc", "quadrupole_coupling_size_MHz": 3.93, "highest_NQR_line_MHz": 0.842}, "As1": {"Vzz_1e21_V_per_m2": -4.22, "asymmetry": 0.11, "Vzz_axis": "along b (towards a neighbouring Y)", "isotope": "75As", "quadrupole_coupling_size_MHz": 31.7, "highest_NQR_line_MHz": 15.9}, "As2": {"Vzz_1e21_V_per_m2": 2.77, "asymmetry": 0.14, "Vzz_axis": "along b (towards a neighbouring Sc)", "isotope": "75As", "quadrupole_coupling_size_MHz": 20.8, "highest_NQR_line_MHz": 10.5}}}, "structure": {"cell": {"a": 3.954, "b": 5.619, "c": 11.859}, "sites": [["Y", "2a", 0, 0, 0], ["Sc", "4i", 0, 0, 0.3346], ["As", "2d", 0.5, 0, 0.5], ["As", "4j", 0.5, 0, 0.1749]], "relaxed_in": "r²SCAN", "starting_structure": "a calculated one from the Alexandria database"}, "ground_state": {"method": "r²SCAN", "program": "dft", "energy_above_hull_meV_per_atom": 26, "magnetic_order": "none"}, "notes_on_the_results": {"notes": ["By Löwdin's projections, As1's p orbital along the axis of Vzz holds 1.39 electrons, and the two across it 1.38 each on average; As2's p orbital along the axis of Vzz holds 1.37 electrons, and the two across it 1.38 each on average. These counts move charge from anions to cations, so they compare only between sites with like neighbours, and to about 0.03 electron. In our tests an imbalance of under 0.2 electron followed the gradient poorly.", "At Y and Sc, a coarser mesh of k-points may change the gradient by up to a quarter, or by 0.04 × 10²¹ V/m² where it is small."]}, "run_times": {"this_property": ["r²SCAN single point with electric field gradients, 2 runs (6 atoms): 8 s (1,536 k-points) and 13 s (3,000 k-points) on 16 vCPUs.", "r²SCAN single point (6 atoms, 648 k-points): 23 s on 4 vCPUs (Intel Xeon).", "Together these used 7.1 vCPU-minutes."]}}